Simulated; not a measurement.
{"formula": "ZrWSi", "space_group": "Pnma", "property": "relaxed structure and formation energy", "method": {"name": "r²SCAN", "program": "dft", "known_error": "On alloys and other crystals with few anions or none in our tests, it missed measured formation enthalpies by 0.05 eV per atom and volumes by 1.5% on average. Its competing phases and elements may have used any of our builds. Put on one zero, their energies agreed within 0.13 meV per atom in nine of ten, but about one magnetic run in fifty ended in another state."}, "notes": ["A learned potential took the relaxation's first steps, and DFT finished it. No distortion of lower symmetry was looked for, except any that an order of spins or orbitals brings, so the crystal may be unstable against one.", "The values with spin–orbit coupling rest on a further run, with no atom moved. All the others leave it out.", "The hull is built from a list of measured and predicted phases of these elements, in the same method. Most of those were relaxed by a learned potential and then loosely by DFT, which in a few left the potential's cell as it was.", "In our tests the cohesive energies of 22 transition metals missed by 0.4 eV per atom on average, and a compound carries its elements' errors in proportion.", "The states at the Fermi level are averaged over about 0.1 eV.", "The formation energy is relative to ω-Zr (lower in r²SCAN than its usual form), bcc W and diamond Si.", "Our list of phases has no other structure of this formula, so none was compared."], "structure": {"cell": {"a": 6.951, "b": 3.544, "c": 8.202}, "sites": [["Zr", "4c", 0.0407, 0.25, 0.167], ["W", "4c", 0.1305, 0.25, 0.5591], ["Si", "4c", 0.2573, 0.25, 0.8598]], "relaxed_in": "r²SCAN", "before_relaxation": {"source": "a calculated one, made by putting other elements into a structure from the Materials Project or the Crystallography Open Database and relaxing it with the learned potential PET-OMat", "space_group": "Pnma", "cell": {"a": 6.953, "b": 3.574, "c": 8.21}, "sites": [["Zr", "4c", 0.0418, 0.25, 0.1663], ["W", "4c", 0.1303, 0.25, 0.5592], ["Si", "4c", 0.2572, 0.25, 0.86]]}}, "values": {"formation_energy_eV_per_atom": -0.68, "energy_above_hull_meV_per_atom": 0, "cohesive_energy_eV_per_atom": 6.79, "band_gap_eV": 0.0, "states_at_fermi_level_per_eV_per_atom": 0.36, "unenhanced_sommerfeld_coefficient_mJ_per_K2_per_mol_of_atoms": 0.86, "density_g_per_cm3": 9.97, "volume_Å3_per_atom": 16.84, "magnetic_order": "none", "formation_energy_with_spin_orbit_eV_per_atom": -0.673, "band_gap_with_spin_orbit_eV": 0.0, "states_at_fermi_level_with_spin_orbit_per_eV_per_atom": 0.35, "dimensions_of_bonding": 3, "is_polar": false, "nearest_neighbours_Å": {"W–Si": 2.53, "Zr–Si": 2.74}, "neighbours": {"Zr": "5 Si (2 at 2.74, 2 at 2.76 and 1 at 2.94 Å), 6 W at 3.02 to 3.40 Å and 4 Zr (2 at 3.31 and 2 at 3.54 Å)", "W": "4 Si (2 at 2.53, 1 at 2.62 and 1 at 2.68 Å), 2 W at 2.72 Å and 6 Zr at 3.02 to 3.40 Å", "Si": "4 W (2 at 2.53, 1 at 2.62 and 1 at 2.68 Å) and 5 Zr (2 at 2.74, 2 at 2.76 and 1 at 2.94 Å)"}, "shortest_distances_of_other_pairs_Å": {"Si–Si": 3.54}, "lowest_mixture_of_other_formulas": [{"formula": "ZrSi", "space_group": "Cmcm", "share_of_atoms": 0.667, "formation_energy_eV_per_atom": -0.98, "structure_is_from": "the Materials Project"}, {"formula": "W", "share_of_atoms": 0.333}], "energy_above_that_mixture_meV_per_atom": -26}, "notes_on_the_results": {"notes": ["The relaxed crystal is itself among the listed phases, one built by analogy with a form of ZrMoSi.", "No lower state came from starting with parallel spins."]}, "run_times": {"relaxation_and_ground_state": ["r²SCAN single point, 5 runs (12 atoms): from 12 s (168 k-points, light settings) to 45 s (168 k-points, spin-polarised, light settings) on 4 vCPUs, summing to 2.1 min.", "r²SCAN relaxation (12 atoms, 192 k-points, 7 steps): 22 s on 4 vCPUs (Intel Xeon 6975P-C).", "r²SCAN single point with band energies (12 atoms, 216 k-points, bands at 204 k-points): 32 s on 4 vCPUs (Intel Xeon 6975P-C).", "r²SCAN single point with density of states (12 atoms, 108 k-points, 864-point k-mesh for the density of states): 42 s on 4 vCPUs (Intel Xeon Platinum 8259CL).", "r²SCAN+SOC single point with density of states (12 atoms, 108 k-points, 864-point k-mesh for the density of states): 79 s on 4 vCPUs (Intel Xeon 6975P-C).", "Together these used 20 vCPU-minutes."]}}